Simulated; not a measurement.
{"formula": "Mg2Ti4CN", "space_group": "P-3m1", "property": "electric field gradients and quadrupole couplings", "method": {"name": "r²SCAN", "program": "dft", "known_error": "In our tests on 74 crystals, 83 quadrupole couplings of various elements lay typically 10% from the measured ones, and within 25% four times in five, though small ones can be far off."}, "notes": ["The gradients are for atoms at rest. Vzz is the tensor's principal value of largest size. A coupling is the size of eQVzz/h, for the isotope's tabulated quadrupole moment Q (Stone, IAEA, INDC(NDS)-0833, 2021). A site's number counts its element's sites in the structure's order."], "caution": "Some of these results are doubtful; see the notes after them.", "structure": {"cell": {"a": 3.074, "c": 14.695}, "sites": [["Mg", "2d", "1/3", "2/3", 0.2527], ["Ti", "2d", "1/3", "2/3", 0.574], ["Ti", "2d", "1/3", "2/3", 0.9233], ["C", "1a", 0, 0, 0], ["N", "1b", 0, 0, 0.5]], "relaxed_in": "r²SCAN", "starting_structure": "a calculated one from the Open Quantum Materials Database"}, "values": {"sites": {"Mg": {"Vzz_1e21_V_per_m2": -2.07, "asymmetry": 0.0, "isotope": "25Mg", "quadrupole_coupling_size_MHz": 9.95, "highest_NQR_line_MHz": 2.98}, "Ti1": {"Vzz_1e21_V_per_m2": 2.68, "asymmetry": 0.0, "isotope": "49Ti", "quadrupole_coupling_size_MHz": 16.0, "highest_NQR_line_MHz": 3.43}, "Ti2": {"Vzz_1e21_V_per_m2": 3.61, "asymmetry": 0.0, "isotope": "49Ti", "quadrupole_coupling_size_MHz": 21.5, "highest_NQR_line_MHz": 4.61}, "C": {"Vzz_1e21_V_per_m2": 0.27, "asymmetry": 0.0}, "N": {"Vzz_1e21_V_per_m2": -0.28, "asymmetry": 0.0, "Vzz_axis": "along c", "isotope": "14N", "quadrupole_coupling_size_MHz": 0.14, "highest_NQR_line_MHz": 0.105}}}, "ground_state": {"method": "r²SCAN", "program": "dft", "energy_above_hull_meV_per_atom": 56, "magnetic_order": "none"}, "notes_on_the_results": {"notes": ["By Löwdin's projections, N's p orbital along the axis of Vzz holds 1.44 electrons, and the two across it 1.42 each on average. These counts move charge from anions to cations, so they compare only between sites with like neighbours, and to about 0.03 electron. In our tests an imbalance of under 0.2 electron followed the gradient poorly.", "At Mg, Ti1, Ti2 and C, a coarser mesh of k-points may change the gradient by up to a quarter, or by 0.04 × 10²¹ V/m² where it is small."]}, "run_times": {"this_property": ["r²SCAN single point with electric field gradients, 2 runs (8 atoms): 5 s (1,764 k-points) and 17 s (3,528 k-points) on 16 vCPUs (AMD EPYC).", "r²SCAN single point (8 atoms, 972 k-points): 14 s on 4 vCPUs (AMD EPYC).", "Together these used 6.8 vCPU-minutes."]}}